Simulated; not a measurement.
{"formula": "Sc2O3", "space_group": "Ia-3", "property": "a dopant's or impurity's charge states, levels and formation energy", "of": {"defect": "Mn on Sc's site", "site": ["Sc", "8a", 0, 0, 0]}, "series": ["Guests on Sc's site in Sc2O3 (Ia-3)", "Mn on Sc's site in different crystals"], "results": {"r²SCAN": {"method": {"name": "r²SCAN supercell at one k-point, searched from several starting structures in PBEsol, corrected for its size, and set against HSE06's band edges, with the energies of the states that are stable or nearly so from a larger supercell of 160 atoms", "program": "VASP 6.6.1 for the supercells and the alignment of the band edges, and our DFT code for the host's permittivities, gap in HSE06 and competing phases, with our own scripts for the search, the relaxations and the size correction", "known_error": "As it's run here, against 45 measured levels of 3d metals on a site (19 in Si or Ge), this method was 0.21 eV off on average, or 17% of the gap (101% at worst), and mostly too high, where guessing mid-gap is 24% off. Any that it didn't find in the gap (8) count as at its edge. That missed our pass mark, since it often mistook the change from one guest to another. As it's run here, 30 levels of 3d metals were 0.19 eV from measured ones on average, or 22% of their mean depth, and mostly too high. Any that it didn't find in the gap (1) count as at its edge. The tests of the method as it's run here weren't blind: the calculation, and our rules for which values count, were refined after results on those cases had been seen, though nothing was fitted to them. With earlier builds and no larger supercell, a blind test passed our mark on 28 levels of Ti to Cu, nearly all in tetrahedral semiconductors, whose depths were 0.18 eV from measured ones on average (21% of the mean depth), though both in gaps of over 3.5 eV were 0.8 eV too high. Formation energies were checked only for 8 interstitial 3d metals in Si, and were 0.43 eV (16%) from measured ones on average, and mostly too low.", "formation_energies": "They are VASP's, all raised by 0.03 eV, which is our DFT code's difference from it on single points at a charge of 0, each with its own elements. That is because VASP's PAW files here are lighter."}, "values": {"host_band_gap_in_HSE06_eV": 5.69, "stable_charges": [1, 0, -1], "further_charges_may_be_stable": true, "transition_levels": [{"charges": "+1/0", "above_valence_band_eV": 2.66, "below_conduction_band_eV": 3.03}, {"charges": "0/-1", "above_valence_band_eV": 3.28, "below_conduction_band_eV": 2.42}], "formation_energy_with_fermi_level_at_valence_band_top_eV": {"+1": -2.13, "0": 0.53, "-1": 3.8}, "formation_energy_with_fermi_level_in_mid_gap_eV": 0.53, "growth_for_these_energies": {"favours_the_defect": "most", "chemical_potentials_from_elements_at_0_K_eV": {"Mn": -2.97, "Sc": -7.13}, "in_equilibrium_with": ["solid MnScO₃ from the Materials Project"]}, "unpaired_electrons": {"+1": 3, "0": 4, "-1": 5}, "capture_of_a_carrier": {"charge_before": 1, "captures": "electron", "zero_phonon_line_eV": 3.03, "relaxation_energy_eV": 1.34, "mean_phonon_energy_meV": 68, "huang_rhys_factor": 19.7, "classical_barrier_to_nonradiative_capture_eV": 0.54, "emission_peak_if_radiative_eV": 1.69, "emission_width_at_300_K_eV": 0.76}}, "bader_charges": {"method": "Bader's partition of r²SCAN's density in our DFT code, on VASP's structures and spins, in units of e. They are usually much smaller than formal charges.", "by_the_cell's_charge": {"+1": {"guest": 2.01, "atom_that_it_replaces": 2.1, "nearest_neighbours": [{"element": "O", "count": 6, "mean_charge": -1.29, "in_the_perfect_crystal": -1.4}]}, "0": {"guest": 1.82, "atom_that_it_replaces": 2.1, "nearest_neighbours": [{"element": "O", "count": 6, "mean_charge": -1.35, "in_the_perfect_crystal": -1.4}]}, "−1": {"guest": 1.52, "atom_that_it_replaces": 2.1, "nearest_neighbours": [{"element": "O", "count": 6, "mean_charge": -1.39, "in_the_perfect_crystal": -1.4}]}}}, "second_code": {"method": "Our DFT code repeated the stable states in r²SCAN as single points on VASP's structures and spins, with its own PAW files and its own energies of the elements. It then searched each for a lower electronic state, with the spin free and the atoms held. The structures, the band edges, any change in a larger supercell and any hydrogen-like estimate are taken from the first calculation, so those aren't checked.", "levels_above_valence_band": {"(+1/0)": {"VASP_eV": 2.66, "dft_eV": 2.7, "difference_as_percent_of_the_gap": 0.7}, "(0/−1)": {"VASP_eV": 3.28, "dft_eV": 3.31, "difference_as_percent_of_the_gap": 0.6}}, "formation_energy_from_the_elements_in_mid_gap": {"VASP_eV": 4.65, "dft_eV": 4.69, "difference_as_percent": 0.7}, "search_by_charge": {"+1": "It found no state more than 0.05 eV lower.", "0": "It found no state more than 0.05 eV lower.", "−1": "It found no state more than 0.05 eV lower."}}}, "HSE06": {"method": {"name": "HSE06 supercell at one k-point, with the atoms relaxed from where r²SCAN left them after a search in PBEsol, and also from where the other hybrid did, and corrected for its size, with r²SCAN's changes of energy in a larger supercell of 160 atoms", "program": "Our DFT code, after the semilocal runs in VASP 6.6.1, with our own scripts for the search, the relaxations and the size correction", "known_error": "As it's run here, against 45 measured levels of 3d metals on a site (19 in Si or Ge), this method was 0.18 eV off on average, or 16% of the gap (101% at worst), where guessing mid-gap is 24% off. Any that it didn't find in the gap (7) count as at its edge. That missed our pass mark, since it often mistook the change from one guest to another. As it's run here, 30 levels of 3d metals were 0.18 eV from measured ones on average, or 21% of their mean depth. Any that it didn't find in the gap (5) count as at its edge. The tests of the method as it's run here weren't blind: the calculation, and our rules for which values count, were refined after results on those cases had been seen, though nothing was fitted to them."}, "values": {"host_band_gap_eV": 5.71, "stable_charges": null, "transition_levels": [{"charges": "+1/0", "above_valence_band_eV": null, "below_conduction_band_eV": null}, {"charges": "0/-1", "above_valence_band_eV": null, "below_conduction_band_eV": null}]}}, "DD-RSH-CAM": {"method": {"name": "DD-RSH-CAM supercell at one k-point, with the atoms relaxed from where r²SCAN left them after a search in PBEsol, and also from where the other hybrid did, and corrected for its size, with r²SCAN's changes of energy in a larger supercell of 160 atoms", "program": "Our DFT code, after the semilocal runs in VASP 6.6.1, with our own scripts for the search, the relaxations and the size correction", "known_error": "As it's run here, against 42 measured levels of 3d metals on a site (19 in Si or Ge), this method was 0.23 eV off on average, or 19% of the gap (89% at worst), where guessing mid-gap is 24% off. Any that it didn't find in the gap (7) count as at its edge. That missed our pass mark, since it often mistook the change from one guest to another. It gave no value for 3 more. As it's run here, 27 levels of 3d metals were 0.44 eV from measured ones on average, or 51% of their mean depth. We count that as a miss. Any that it didn't find in the gap (7) count as at its edge. It gave no value for 3 more, which may be the harder ones. The tests of the method as it's run here weren't blind: the calculation, and our rules for which values count, were refined after results on those cases had been seen, though nothing was fitted to them."}, "values": {"host_band_gap_eV": 7.28, "stable_charges": null, "transition_levels": [{"charges": "+1/0", "above_valence_band_eV": null, "below_conduction_band_eV": null}, {"charges": "0/-1", "above_valence_band_eV": null, "below_conduction_band_eV": null}]}}}, "agreement": "This defect has settled charges or levels only in r²SCAN, so no other functional confirms them. At a charge of +4 their spins differ, with a net moment of 0 μB in r²SCAN, 4 μB in HSE06 and 4 μB in DD-RSH-CAM.", "formation_energy_from_the_elements_in_mid_gap": {"about": "The guest comes from its element at 0 K, and any atom that it replaces returns to its own, so no compound limits their chemical potentials. The Fermi level is in the middle of HSE06's gap, and each method has its own lowest charge there. The elements have r²SCAN's structures and magnetic orders in each method, but for weak moments and moves worth under 0.05 eV, and any change that r²SCAN found in a larger supercell is added in each. Unless it's noted otherwise, the r²SCAN and rev-vdW-DF2 values are VASP's, shifted by our DFT code's difference from it on single points in r²SCAN. The HSE06 value comes from the same code and supercells as its levels, with no dispersion forces. The rev-vdW-DF2 value comes from single points in VASP on r²SCAN's structures and spins, at each charge within 0.5 eV of the lowest in r²SCAN. HSE06's and rev-vdW-DF2's formation energies haven't been checked against measurements.", "r²SCAN": {"program": "VASP, shifted towards our DFT code", "charge": 0, "energy_eV": 4.69}, "HSE06": {"no_value": "It isn't settled in this method."}, "rev-vdW-DF2": {"program": "VASP, shifted towards our DFT code", "charge": 0, "energy_eV": 5.15}, "agreement": {"on_the_sign": "they agree", "spread_eV": 0.46, "spread_as_percent_of_the_mean_size": 9}}, "explaining_quantities": {"about": "These are for the first supercell, and the charges that came out stable, except those whose energy is only an estimate. Each functional relaxes from the last one's structure, and stops once it's predicted to gain under 8 meV more (16 in r²SCAN, after its first step), so distances may be a few hundredths of an Å off its own minimum, or still the last one's. One k-point can split bonds that should be equal, by as much as 6% for a soft centre in a narrow gap, and so a splitting of that size doesn't show a real distortion. A guest's move off its site may be false too. Orbitals are Kohn–Sham ones at the supercell's one k-point, which misses the band edges, and count from that functional's own valence-band top with no correction for the cell's charge, so they aren't transition levels. The nearest atoms needn't all be bonded.", "host_band_edges_on_r²SCAN's_structure_with_the_mean_potentials_aligned": {"r²SCAN": {"valence_band_top_eV": 0.0, "conduction_band_bottom_eV": 4.45}, "HSE06": {"valence_band_top_eV": -0.68, "conduction_band_bottom_eV": 5.02}}, "host_static_permittivity_in_r²SCAN_principal_values": [15.6, 15.6, 15.6], "r²SCAN": {"moments_and_shares": "within VASP's atomic spheres", "nearest_atoms_of_the_replaced_atom_Å": {"O": [2.12, 2.12, 2.12, 2.12, 2.12, 2.12]}, "by_charge": {"+1": {"no_atom_moved_in_this_functional": true, "nearest_atoms_Å": {"O": [1.94, 1.94, 1.94, 1.94, 1.95, 1.95]}, "guest_off_its_site_Å": 0.0, "largest_move_of_a_host_atom_Å": 0.19, "the_cell's_moment_μB": 3, "moment_on_the_guest_μB": 2.9, "highest_filled_orbital": {"eV": -0.07, "percent_on_the_guest": 5}, "lowest_empty_orbital": {"eV": 2.68, "percent_on_the_guest": 60}}, "0": {"nearest_atoms_Å": {"O": [1.98, 1.98, 1.99, 1.99, 2.21, 2.21]}, "guest_off_its_site_Å": 0.0, "largest_move_of_a_host_atom_Å": 0.15, "the_cell's_moment_μB": 4, "moment_on_the_guest_μB": 3.73, "highest_filled_orbital": {"eV": 1.65, "percent_on_the_guest": 60}, "lowest_empty_orbital": {"eV": 2.81, "percent_on_the_guest": 63}}, "-1": {"no_atom_moved_in_this_functional": true, "nearest_atoms_Å": {"O": [2.18, 2.18, 2.18, 2.18, 2.18, 2.18]}, "guest_off_its_site_Å": 0.0, "largest_move_of_a_host_atom_Å": 0.07, "the_cell's_moment_μB": 5, "moment_on_the_guest_μB": 4.49, "highest_filled_orbital": {"eV": 2.37, "percent_on_the_guest": 71}, "lowest_empty_orbital": {"eV": 4.7, "percent_on_the_guest": 0}}}}, "HSE06": {"moments_and_shares": "Hirshfeld's and Voronoi's, in our DFT code", "nearest_atoms_of_the_replaced_atom_Å": {"O": [2.12, 2.12, 2.12, 2.12, 2.12, 2.12]}, "by_charge": {"+4": {"is_settled": false, "nearest_atoms_Å": {"O": [1.88, 1.91, 1.91, 1.94, 1.95, 1.96]}, "guest_off_its_site_Å": 0.08, "largest_move_of_a_host_atom_Å": 0.36, "the_cell's_moment_μB": 4, "moment_on_the_guest_μB": 2.88, "highest_filled_orbital": {"eV": 0.0, "percent_on_the_guest": 0}, "lowest_empty_orbital": {"eV": 1.68, "percent_on_the_guest": 2}}, "+1": {"is_settled": false, "nearest_atoms_Å": {"O": [1.94, 1.94, 1.94, 1.94, 1.94, 1.94]}, "guest_off_its_site_Å": 0.0, "largest_move_of_a_host_atom_Å": 0.19, "the_cell's_moment_μB": 3, "moment_on_the_guest_μB": 2.93, "highest_filled_orbital": {"eV": -0.1, "percent_on_the_guest": 1}, "lowest_empty_orbital": {"eV": 3.85, "percent_on_the_guest": 52}}, "0": {"is_settled": false, "nearest_atoms_Å": {"O": [1.98, 1.98, 1.99, 1.99, 2.22, 2.22]}, "guest_off_its_site_Å": 0.0, "largest_move_of_a_host_atom_Å": 0.15, "the_cell's_moment_μB": 4, "moment_on_the_guest_μB": 3.7, "highest_filled_orbital": {"eV": 1.05, "percent_on_the_guest": 37}, "lowest_empty_orbital": {"eV": 4.22, "percent_on_the_guest": 57}}, "-1": {"is_settled": false, "nearest_atoms_Å": {"O": [2.2, 2.2, 2.2, 2.2, 2.2, 2.2]}, "guest_off_its_site_Å": 0.0, "largest_move_of_a_host_atom_Å": 0.09, "the_cell's_moment_μB": 5, "moment_on_the_guest_μB": 4.53, "highest_filled_orbital": {"eV": 1.74, "percent_on_the_guest": 54}, "lowest_empty_orbital": {"eV": 5.96, "percent_on_the_guest": 0}}}}, "DD-RSH-CAM": {"moments_and_shares": "Hirshfeld's and Voronoi's, in our DFT code", "nearest_atoms_of_the_replaced_atom_Å": {"O": [2.12, 2.12, 2.12, 2.12, 2.12, 2.12]}, "by_charge": {"+4": {"is_settled": false, "nearest_atoms_Å": {"O": [1.86, 1.9, 1.91, 1.94, 1.95, 1.98]}, "guest_off_its_site_Å": 0.1, "largest_move_of_a_host_atom_Å": 0.37, "the_cell's_moment_μB": 4, "moment_on_the_guest_μB": 3.11, "highest_filled_orbital": {"eV": 0.02, "percent_on_the_guest": 0}, "lowest_empty_orbital": {"eV": 3.7, "percent_on_the_guest": 1}}, "+1": {"is_settled": false, "nearest_atoms_Å": {"O": [1.94, 1.94, 1.94, 1.94, 1.94, 1.94]}, "guest_off_its_site_Å": 0.0, "largest_move_of_a_host_atom_Å": 0.19, "the_cell's_moment_μB": 3, "moment_on_the_guest_μB": 3.16, "highest_filled_orbital": {"eV": -0.1, "percent_on_the_guest": 0}, "lowest_empty_orbital": {"eV": 5.03, "percent_on_the_guest": 50}}, "0": {"is_settled": false, "nearest_atoms_Å": {"O": [1.98, 1.98, 1.99, 1.99, 2.21, 2.22]}, "guest_off_its_site_Å": 0.0, "largest_move_of_a_host_atom_Å": 0.15, "the_cell's_moment_μB": 4, "moment_on_the_guest_μB": 3.79, "highest_filled_orbital": {"eV": 0.51, "percent_on_the_guest": 19}, "lowest_empty_orbital": {"eV": 5.88, "percent_on_the_guest": 58}}, "-1": {"is_settled": false, "nearest_atoms_Å": {"O": [2.21, 2.21, 2.21, 2.21, 2.21, 2.21]}, "guest_off_its_site_Å": 0.0, "largest_move_of_a_host_atom_Å": 0.1, "the_cell's_moment_μB": 5, "moment_on_the_guest_μB": 4.62, "highest_filled_orbital": {"eV": 1.13, "percent_on_the_guest": 36}, "lowest_empty_orbital": {"eV": 7.55, "percent_on_the_guest": 0}}}}}, "structure": {"host": {"relaxed_in": "r²SCAN", "relaxed_by": "our DFT code", "cell": {"a": 9.834}, "sites": [["Sc", "8a", 0, 0, 0], ["Sc", "24d", 0.2859, 0, 0.25], ["O", "48e", 0.0955, 0.1415, 0.6312]], "starting_structure": "a measured one from the Crystallography Open Database"}, "defect_in_r²SCAN": {"supercell_vectors_Å": [[0.0, 0.0, -9.834], [0.0, 9.834, 0.0], [9.834, 0.0, 0.0]], "the_16_nearest_atoms_from_the_guest_by_charge_Å": {"+1": [["O", 1.28, 1.22, -0.8], ["O", -0.8, 1.28, 1.22], ["O", 1.22, -0.8, 1.28], ["O", -1.29, -1.22, 0.8], ["O", 0.8, -1.28, -1.22], ["O", -1.22, 0.8, -1.28], ["Sc", -0.02, 2.44, -2.08], ["Sc", 2.08, 0.01, -2.44], ["Sc", 0.01, -2.44, 2.07], ["Sc", -2.08, -0.02, 2.44], ["Sc", -2.45, 2.08, 0.01], ["Sc", 2.44, -2.08, -0.02], ["Sc", 2.8, 0.03, 2.46], ["Sc", 0.03, 2.45, 2.8], ["Sc", 2.46, 2.8, 0.04], ["Sc", -2.8, -0.03, -2.46]], "0": [["O", -1.24, 0.84, -1.29], ["O", 1.24, -0.84, 1.29], ["O", -1.32, -1.21, 0.85], ["O", 1.32, 1.22, -0.86], ["O", 0.98, -1.46, -1.34], ["O", -0.99, 1.46, 1.34], ["Sc", 0.01, -2.42, 2.07], ["Sc", -0.02, 2.42, -2.07], ["Sc", 2.08, -0.03, -2.45], ["Sc", -2.09, 0.03, 2.45], ["Sc", 2.45, -2.1, -0.04], ["Sc", -2.45, 2.1, 0.04], ["Sc", 2.79, 0.02, 2.44], ["Sc", -2.8, -0.02, -2.44], ["Sc", 2.44, 2.8, 0.02], ["Sc", -2.45, -2.79, -0.01]], "-1": [["O", 1.44, 1.31, -0.98], ["O", 0.98, -1.44, -1.31], ["O", -1.44, -1.31, 0.98], ["O", -1.31, 0.98, -1.44], ["O", -0.98, 1.44, 1.31], ["O", 1.31, -0.98, 1.44], ["Sc", 2.1, 0.0, -2.44], ["Sc", 2.44, -2.1, 0.0], ["Sc", 0.0, 2.44, -2.1], ["Sc", -2.1, 0.0, 2.44], ["Sc", -2.44, 2.1, 0.0], ["Sc", 0.0, -2.44, 2.1], ["Sc", 0.01, -2.45, -2.79], ["Sc", -2.8, 0.01, -2.45], ["Sc", 2.8, -0.01, 2.45], ["Sc", -0.01, 2.45, 2.8]]}}}, "notes": {"on all the methods": ["Charges from +4 to −2 were calculated, in a supercell of 80 atoms whose images lie 9.8 Å apart. There, at one mean-value k-point, away from Γ, VASP relaxed 101 defect structures with PBEsol, and then, with r²SCAN, the best at each charge that the defect held. A relaxation stops, often at its first step in the second functional, once it is predicted to gain under 4 meV more in the first or 8 meV in the second (16 after its first step), and that gain is counted. One that runs out of steps may have up to 50 meV left. The size correction (after Kumagai and Oba) uses a static permittivity of 15.6. Of the structures in PBEsol, 12 began from random distortions on the reported site, at charges of +1, 0 and −1. Where PBEsol left other forms near the best there, the lowest few were relaxed in r²SCAN too. That stage found no clearly lower state that is counted. Each of two sites of Sc had its own search through the charges. The numbers here are for the site Sc1, on which the defect costs least in r²SCAN, to within 0.05 eV, at a charge of 0.", "The levels on the other site are only for information, and are from r²SCAN's energies in the first supercell, counted from HSE06's valence-band top. On Sc2 it costs 0.01 eV more in mid-gap, and has (+2/+1) at 0.57 eV; (+1/0) at 2.29 eV; (0/−1) at 3.27 eV; (−1/−2) at 5.69 eV.", "Only the nearest neighbours are listed, so longer bonds may be left out.", "An element's sites are numbered in the order in which the structure lists them.", "Every value leaves out spin–orbit coupling, which in r²SCAN hardly changes the host's gap.", "The host was relaxed with its symmetry kept. On a coarser k-mesh that both codes took, VASP's gap with the supercell's PAW files differs from our DFT code's in HSE06 by −0.010 eV (−0.2%), and in DD-RSH-CAM by +0.015 eV (+0.2%).", "DD-RSH-CAM's share of exact exchange comes from the electronic permittivity in r²SCAN, and wasn't made self-consistent. Fitted to the screening in the random-phase approximation on r²SCAN's bands, its inverse range is 1.45 Å⁻¹.", "The search can still miss a lower structure. In 91 settled defects of a random sample, twelve further random starting structures at each charge that they held lowered the least energy at some Fermi level by over 0.1 eV in 11, in r²SCAN's first supercell. The median of those falls was 0.4 eV (17% of the gap), and the largest 1.9 eV. Counting unstable charges too, 27 of 424 states fell by over 0.1 eV. This record's values include no such further random structures.", "To scale any error here, 0.1 eV is 1.8% of this crystal's gap in HSE06. The tests and other runs of ours that the methods' notes cite mostly used earlier builds of the programs."], "on r²SCAN": ["Aligned by the mean electrostatic potential, HSE06's valence-band top lies 0.68 eV below r²SCAN's, and its conduction-band bottom 0.57 eV above r²SCAN's, whose gap is 4.45 eV with the supercell's settings. Unless it is said below, a deep level stays put while those edges move, so its depth changes by that edge's shift.", "With r²SCAN, VASP also relaxed the states that are stable or nearly so in a larger supercell, of 160 atoms whose images lie 13.9 Å apart, and corrected them likewise. That changed their energies by +0.01 eV at +1, −0.01 eV at 0 and +0.02 eV at −1. The results include those changes, while the structures and the relaxation that follows a capture are the first cell's. Any other charge takes the change of the nearest one that was repeated. Counting from the valence-band top, the first cell alone gave (+1/0) at 2.68 eV; (0/−1) at 3.25 eV.", "At a charge of +1, with three unpaired electrons and 98% of the atoms' spin on one Mn, it has 6 O at 1.94 Å, where Sc had 6 O at 2.12 Å. At a charge of 0, with four unpaired electrons and 95% of the atoms' spin on one Mn, it has 6 O at 1.98 to 2.21 Å, where Sc had 6 O at 2.12 Å. At a charge of −1, with five unpaired electrons and 95% of the atoms' spin on one Mn, it has 6 O at 2.18 Å, where Sc had 6 O at 2.12 Å.", "At a charge of +1 the defect can capture an electron from the conduction-band bottom, which frees 3.03 eV. The atoms then move, by 1.9 amu^½ Å in mass-weighted distance, and give 1.34 eV to phonons, so the emission peaks at 1.69 eV. Of that relaxation, 0.31 eV is the correction for the cell's size, mostly for the ions' polarisation beyond it. The motion and its forces are only those within the cell. By the forces that set off that motion, the phonons' mean energy is 68 meV, and so the Huang–Rhys factor is 20. That makes the band 0.71 eV wide at half its height in the cold, and 0.76 eV at 300 K. The two states' parabolas cross 0.54 eV up, which is the classical barrier to capture without light. Any error in HSE06's gap passes into these energies. Stiff modes rule the phonons' mean energy, so the Huang–Rhys factor is a lower bound. This isn't the light of a transition within Mn's own d or f shells, which wasn't calculated. In our tests of an earlier version of this method in GaN, emission peaks were 0.15 to 0.9 eV too low, or 4 to 26% of its gap.", "Where Mn has a partly filled d or f shell, its levels are less sure, since r²SCAN misplaces such a shell. At a charge of +4 a state with four unpaired electrons lay lowest in PBEsol, but had some of its charge in a band. So the one that was kept, with no unpaired electrons, may be an excited state, and that charge more stable than it seems.", "No formation energy is given at a charge of +4 or −2, where the spin that lay lowest in PBEsol had some of its charge in a band, so that the one that was kept may be an excited state.", "O₂ is taken as no richer than at 1000 K and 1 bar, and all else is at 0 K. With the Fermi level less than 2.13 eV above the valence-band top, or less than 1.89 eV below the conduction-band bottom, its energy is below zero, so it would form until it had pushed the Fermi level back.", "HSE06 often makes so wide a gap too narrow, by a few tenths of an eV or, in the widest, by over 2 eV, so levels may lie further from one edge or both than is given, and one just inside the true gap may be missed. The edges' error also passes into the formation energies of charged states, and of those with a shallow or localised carrier.", "The chemical potentials rest on energies at 0 K in r²SCAN, by our DFT code, of the elements, the host and any competing phases, each relaxed within its symmetry and searched for lower magnetic states in small cells. Those phases were picked from lists of known and predicted crystals by earlier calculations and learned potentials' estimates, so one may have been missed. Unmeasured cells that seem to be only the host with a little of the guest weren't counted.", "The formation energy depends only on the difference between the two chemical potentials, and other pairs may give the same."], "on HSE06": ["Our DFT code then relaxed the perfect cell and eight of the defect's structures in HSE06, on the same lattice. The perfect cell's atoms moved by up to 0.01 Å, which gained 0.02 eV, and the defect's structures were given the same moves beforehand. The valence-band top and the gap of 5.71 eV are HSE06's by our DFT code for the crystal's own cell, whose atoms were relaxed likewise, but on a k-mesh and with its symmetry kept. That widened the gap by 0.02 eV.", "At a charge of +4 the last holes include some on the host's atoms, up to 6.4 Å from the guest. Their level of 0.12 eV is hardly deeper, if at all, than that of a hole in the perfect crystal, which we estimate at 0.29 eV. So that charge isn't counted. Whether a charge more positive than +1 is stable isn't known.", "At each structure's end our DFT code searched for a lower electronic state, with the net spin free. The atoms were held in that search, so it can miss a state that is lower only once they have moved. At a charge of −2 it found a state 2.44 eV lower, with a net moment of 4.0 μB, which isn't counted, since a carrier is in a band or a wide orbital there, which gains too much by exchange with itself in so small a cell.", "At a charge of +4 the defect was also relaxed from the structure and spin that it has in DD-RSH-CAM, which gave no clearly lower state that it holds tightly.", "With r²SCAN, VASP also relaxed the states that are stable or nearly so in a larger supercell, of 160 atoms whose images lie 13.9 Å apart, and corrected them likewise. That changed their energies by +0.01 eV at +1, −0.01 eV at 0 and +0.02 eV at −1. HSE06 wasn't run in that cell, and its energies at those charges are given the same changes. Any other charge takes the change of the nearest one that was repeated.", "As the Fermi level rises through the gap, the defect's charge seems to go from +4 to +1, then 0, then −1. (+4/+1) isn't settled: at a charge of +3, a further electron may well be held like the one before it, but this method can't show by how much. The charge of +1 may not be stable at all, since the state at a charge of +2 may lie lower. (+1/0) isn't settled, and came out 2.18 eV above the valence-band top and 3.53 eV below the conduction-band bottom. (0/−1) isn't settled, and came out 3.02 eV above the valence-band top and 2.70 eV below the conduction-band bottom.", "Counting from the valence-band top, the study from r²SCAN's energies, in HSE06's gap of 5.69 eV on r²SCAN's structure, has (+1/0) at 2.66 eV; (0/−1) at 3.28 eV.", "At a charge of +4, with four unpaired electrons and 49% of the atoms' spin on one Mn, it has 6 O at 1.88 to 1.96 Å, where Sc had 6 O at 2.12 Å. At a charge of +1, with three unpaired electrons and 97% of the atoms' spin on one Mn, it has 6 O at 1.94 Å, where Sc had 6 O at 2.12 Å. At a charge of 0, with four unpaired electrons and 93% of the atoms' spin on one Mn, it has 6 O at 1.98 to 2.22 Å, where Sc had 6 O at 2.12 Å. At a charge of −1, with five unpaired electrons and 91% of the atoms' spin on one Mn, it has 6 O at 2.20 Å, where Sc had 6 O at 2.12 Å.", "The defect's own relaxation in HSE06 gained 1.03 eV at +4, 0.00 eV at +1, 0.01 eV at 0, 0.02 eV at −1 and 0.12 eV at −2.", "The following capture's numbers are only for information, and aren't settled, since its level isn't. At a charge of −1 the defect can capture a hole from the valence-band top, which frees 3.02 eV. The atoms then move, by 2.1 amu^½ Å in mass-weighted distance, and give 1.59 eV to phonons, so the emission peaks at 1.43 eV. Of that relaxation, 0.33 eV is the correction for the cell's size, mostly for the ions' polarisation beyond it. The motion and its forces are only those within the cell. By the forces that set off that motion, the phonons' mean energy is 56 meV, and so the Huang–Rhys factor is 29. That makes the band 0.70 eV wide at half its height in the cold, and 0.79 eV at 300 K. The two states' parabolas cross 0.32 eV up, which is the classical barrier to capture without light. Any error in HSE06's gap passes into these energies.", "Where Mn has a partly filled d or f shell, its levels are less sure, since its starting structures and spins come from semilocal functionals, and a hybrid too can misplace such a shell.", "These further numbers aren't settled. By HSE06's own states, at +4, +1, 0, −1 and −2, (+4/+1) lies 0.12 eV above the valence-band top.", "HSE06 often makes so wide a gap too narrow, by a few tenths of an eV or, in the widest, by over 2 eV, so levels may lie further from one edge or both than is given, and one just inside the true gap may be missed.", "The search can miss holes that are trapped on separate anions, and the hybrid was given a further start for them only where its notes say so, on one choice of atoms. So a state with several holes may lie lower than any here, by some tenths of an eV or more, which would move or add levels on the valence band's side."], "on DD-RSH-CAM": ["Our DFT code then relaxed the perfect cell and eight of the defect's structures in DD-RSH-CAM, on the same lattice. The perfect cell's atoms moved by up to 0.02 Å, which gained 0.06 eV, and the defect's structures were given the same moves beforehand. The valence-band top and the gap of 7.28 eV are DD-RSH-CAM's by our DFT code for the crystal's own cell, whose atoms were relaxed likewise, but on a k-mesh and with its symmetry kept. That widened the gap by 0.05 eV. DD-RSH-CAM's share of exact exchange falls from 100% at short range to 24% at long range, which is the inverse of the crystal's electronic permittivity, and is half way between at 0.3 Å.", "At a charge of +4 the last holes include some on the host's atoms, up to 6.4 Å from the guest. Their level of 1.11 eV is hardly deeper, if at all, than that of a hole in the perfect crystal, which we estimate at 1.25 eV. So that charge isn't counted. Whether a charge more positive than +1 is stable isn't known.", "At each structure's end our DFT code searched for a lower electronic state, with the net spin free. The atoms were held in that search, so it can miss a state that is lower only once they have moved. At a charge of −2 it found a state 3.74 eV lower, with a net moment of 4.0 μB, which isn't counted, since a carrier is in a band or a wide orbital there, which gains too much by exchange with itself in so small a cell.", "At a charge of +4 the defect was also relaxed from the structure and spin that it has in HSE06, which gave the state that counts, whose gain on relaxing is from there.", "With r²SCAN, VASP also relaxed the states that are stable or nearly so in a larger supercell, of 160 atoms whose images lie 13.9 Å apart, and corrected them likewise. That changed their energies by +0.01 eV at +1, −0.01 eV at 0 and +0.02 eV at −1. DD-RSH-CAM wasn't run in that cell, and its energies at those charges are given the same changes. Any other charge takes the change of the nearest one that was repeated.", "As the Fermi level rises through the gap, the defect's charge seems to go from +4 to +1, then 0, then −1. (+4/+1) isn't settled: at a charge of +3, a further electron may well be held like the one before it, but this method can't show by how much. The charge of +1 may not be stable at all, since the state at a charge of +2 may lie lower. (+1/0) isn't settled, and came out 2.20 eV above the valence-band top and 5.07 eV below the conduction-band bottom. (0/−1) isn't settled, and came out 3.37 eV above the valence-band top and 3.91 eV below the conduction-band bottom.", "Counting from the valence-band top, the study from r²SCAN's energies, in HSE06's gap of 5.7 eV, has (+1/0) at 2.66 eV; (0/−1) at 3.28 eV. That puts (+1/0) 3.03 eV and (0/−1) 2.42 eV below HSE06's conduction-band bottom.", "At a charge of +4, with four unpaired electrons and 49% of the atoms' spin on one Mn, it has 6 O at 1.86 to 1.98 Å, where Sc had 6 O at 2.12 Å. At a charge of +1, with three unpaired electrons and 93% of the atoms' spin on one Mn, it has 6 O at 1.94 Å, where Sc had 6 O at 2.12 Å. At a charge of 0, with four unpaired electrons and 95% of the atoms' spin on one Mn, it has 6 O at 1.98 to 2.22 Å, where Sc had 6 O at 2.12 Å. At a charge of −1, with five unpaired electrons and 93% of the atoms' spin on one Mn, it has 6 O at 2.21 Å, where Sc had 6 O at 2.12 Å.", "The defect's own relaxation in DD-RSH-CAM gained 0.06 eV at +4, 0.01 eV at +1, 0.01 eV at 0, 0.03 eV at −1 and 0.28 eV at −2.", "The following capture's numbers are only for information, and aren't settled, since its level isn't. At a charge of 0 the defect can capture an electron from the conduction-band bottom, which frees 3.91 eV. The atoms then move, by 2.3 amu^½ Å in mass-weighted distance, and give 1.83 eV to phonons, so the emission peaks at 2.08 eV. Of that relaxation, 0.34 eV is the correction for the cell's size, mostly for the ions' polarisation beyond it. The motion and its forces are only those within the cell. By the forces that set off that motion, the phonons' mean energy is 71 meV, and so the Huang–Rhys factor is 26. That makes the band 0.85 eV wide at half its height in the cold, and 0.90 eV at 300 K. The two states' parabolas cross 0.59 eV up, which is the classical barrier to capture without light. Any error in DD-RSH-CAM's gap passes into these energies.", "Where Mn has a partly filled d or f shell, its levels are less sure, since its starting structures and spins come from semilocal functionals, and a hybrid too can misplace such a shell.", "These further numbers aren't settled. Another state at a charge of −2 isn't counted, since some of the charge is in a band. If it is counted, then by DD-RSH-CAM's own states, at +4, +1, 0, −1 and −2, (+4/+1) lies 1.11 eV above the valence-band top, and (−1/−2) lies 0.01 eV below the conduction-band bottom. The energy of so spread an electron depends on the cell. At its one k-point, the perfect crystal's lowest empty level lies 0.23 eV above the conduction-band bottom, and the electron gains up to 0.42 eV by exchange with itself.", "In our tests on oxides of Zn, Cd or main-group metals, DD-RSH-CAM's gap was usually wider than the measured one, in nine of them by 0.7 eV on average. So this gap may be too wide, and levels may lie nearer one edge or both than is given.", "The search can miss holes that are trapped on separate anions, and the hybrid was given a further start for them only where its notes say so, on one choice of atoms. So a state with several holes may lie lower than any here, by some tenths of an eV or more, which would move or add levels on the valence band's side."]}, "run_times": ["HSE06 single point, with a search for lower states, in our DFT code, 2 runs (80 atoms): 520 to 2,064 s each on 8 vCPUs (AMD EPYC, Intel Xeon).", "HSE06 relaxation, with a search for lower states, in our DFT code, 10 runs (80 atoms): 392 to 11,517 s each on 8 vCPUs (AMD EPYC, Intel Xeon).", "HSE06 band edges of the host in our DFT code (40 atoms): 44 s on 16 vCPUs (AMD EPYC).", "HSE06 relaxation of the host's own cell in our DFT code (40 atoms): 368 s on 8 vCPUs (Intel Xeon).", "HSE06 band edges of the host in our DFT code (40 atoms): 79 s on 8 vCPUs (AMD EPYC).", "DD-RSH-CAM single point, with a search for lower states, in our DFT code, 2 runs (80 atoms): 803 to 839 s each on 8 vCPUs (AMD EPYC).", "DD-RSH-CAM relaxation, with a search for lower states, in our DFT code, 10 runs (80 atoms): 539 to 30,268 s each on 8 vCPUs (AMD EPYC, Intel Xeon).", "DD-RSH-CAM band edges of the host in our DFT code, 2 runs (40 atoms): 67 to 193 s each on 16 vCPUs (AMD EPYC, Intel Xeon).", "DD-RSH-CAM relaxation of the host's own cell in our DFT code (40 atoms): 847 s on 8 vCPUs (Intel Xeon).", "HSE06 single point of a reference in our DFT code, 2 runs (2 to 29 atoms): 34 to 1,838 s each on 8 vCPUs (AMD EPYC).", "r²SCAN single point, with a search for lower states, in our DFT code, 4 runs (80 atoms): 65 to 190 s each on 8 vCPUs (AMD EPYC, Intel Xeon).", "r²SCAN single point of a reference in our DFT code, 2 runs (2 to 29 atoms): 11 to 104 s each on 8 vCPUs (AMD EPYC)."]}